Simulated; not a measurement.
{"material": "amorphous Al₈₀Zr₂₀ oxide", "nominal_atomic_percent": {"Al": 30.77, "O": 61.54, "Zr": 7.69}, "how_its_cells_were_made": "The learned potential PET-MAD-S 1.6 cooled 6 melts of about 98 atoms (starting temperature 3100 to 4100 K) at 69 to 90 K/ps, with its pressure corrected to DFT's, to 45% of their starting temperature, and then to 300 K in a few ps. VASP, in r²SCAN+rVV10 without spin, then relaxed each glass's atoms and volume at 0 K. Springs kept the hot anions from pairing. So fast a quench leaves more disorder than a real glass has, and the composition may really crystallise or unmix.", "cell": "Number 6 of 6. One cell's values scatter about the glass's.", "atoms_in_the_cell": {"Al": 30, "O": 59, "Zr": 7}, "structure": {"method": "A learned potential's quench, last relaxed in r²SCAN+rVV10 by our DFT code.", "cubic_cell_side_angstrom": 10.089, "positions_angstrom": {"Al": [[9.91, 7.4, 7.76], [7.25, 7.52, 8.6], [5.68, 4.03, 1.9], [0.66, 0.33, 8.17], [6.48, 4.24, 4.38], [8.66, 6.85, 2.67], [6.71, 4.55, 7.17], [2.78, 4.08, 1.04], [2.34, 9.87, 3.07], [8.9, 5.41, 5.24], [5.54, 8.19, 1.43], [3.89, 8.95, 8.15], [2.08, 5.85, 8.56], [7.55, 8.41, 5.66], [3.18, 6.88, 2.66], [6.08, 6.76, 3.64], [0.09, 3.29, 9.66], [9.19, 9.45, 0.74], [1.29, 2.05, 2.32], [3.89, 2.65, 4.59], [4.91, 9.06, 4.76], [8.74, 3.82, 2.05], [1.92, 8.68, 0.43], [6.87, 0.22, 8.18], [3.87, 3.2, 7.78], [6.85, 1.43, 5.3], [7.07, 3.39, 9.53], [9.13, 0.29, 3.69], [7.01, 0.7, 1.03], [9.94, 6.38, 0.27]], "O": [[3.49, 9.14, 9.94], [7.67, 5.83, 3.99], [5.55, 4.99, 5.84], [2.66, 0.86, 1.67], [1.36, 7.2, 9.68], [3.97, 8.89, 6.28], [8.36, 0.31, 2.06], [0.51, 4.97, 9.24], [2.36, 9.94, 7.88], [6.99, 7.56, 2.35], [7.17, 3.5, 2.76], [10.07, 9.04, 7.23], [3.28, 2.29, 9.12], [10.07, 1.99, 8.49], [8.86, 7.12, 9.11], [8.53, 1.57, 4.76], [2.99, 4.72, 7.36], [5.34, 5.18, 3.23], [9.55, 7.88, 1.46], [10.05, 6.25, 3.96], [0.62, 0.54, 2.95], [4.6, 7.93, 3.34], [2.31, 5.31, 2.28], [0.74, 1.3, 6.32], [7.28, 8.78, 7.39], [4.37, 6.81, 1.24], [6.09, 7.78, 9.85], [3.68, 2.16, 6.32], [7.86, 10.0, 9.71], [5.57, 9.95, 1.5], [5.68, 2.59, 4.6], [8.65, 3.06, 0.47], [0.05, 3.34, 2.98], [8.85, 6.89, 6.29], [3.2, 5.06, 9.78], [0.15, 4.26, 5.7], [1.36, 3.03, 0.82], [6.48, 9.87, 4.96], [7.75, 4.03, 5.7], [6.05, 7.51, 5.24], [6.33, 4.72, 0.43], [9.06, 5.49, 1.55], [1.28, 6.71, 7.03], [2.32, 2.58, 3.7], [5.16, 0.13, 8.5], [7.35, 1.48, 7.03], [3.78, 0.39, 4.18], [4.2, 3.17, 1.6], [2.19, 8.31, 2.16], [2.5, 6.66, 4.53], [5.52, 3.71, 8.23], [8.1, 3.81, 8.12], [1.67, 9.26, 4.67], [0.59, 9.8, 9.95], [6.23, 2.0, 0.18], [6.5, 6.1, 8.0], [3.35, 4.36, 4.86], [8.93, 8.75, 4.46], [3.77, 7.05, 8.09]], "Zr": [[3.85, 6.03, 6.06], [9.26, 2.59, 6.59], [0.7, 7.7, 5.24], [5.0, 5.99, 9.53], [4.15, 1.07, 0.26], [2.56, 0.49, 6.0], [1.5, 4.52, 4.06]]}}, "density": {"method": "The volume that VASP's r²SCAN+rVV10 gave after the learned potential's quench.", "known_error": "It was 4% from the measured density (root mean square) in 45 oxide glasses and dense films.", "g_per_cm3": 3.87}, "thermal_conductivity": {"method": "Calculated by the harmonic theory of Allen and Feldman, in r²SCAN+rVV10 without spin, by our plane-wave PAW DFT code. That relaxed the cell's atoms again at its volume, to 0.003 eV/Å, and found its force constants by perturbation theory, at 500 eV and Γ. They were interpolated to 4×4×4 wavevectors, with the long-ranged forces of the Born charges. A mode's diffusivity sums its couplings to the others by the heat flux, and we gave that sum's delta function a Gaussian's standard deviation of 1.5 meV, which is four spacings of the lower half of the modes. The modes have Bose–Einstein statistics, and the structure is frozen at every temperature. Anharmonicity, the long free paths of sound waves, any electrons' heat and a film's interfaces are left out.", "known_error": "It usually reads low, and it failed its check on films. For about 55 bulk oxide glasses at room temperature, it gave a median 0.8 of the measured value, and 0.65 to 1.1 for eight in ten. About a quarter of those were measured as diffusivities, which we multiplied by our own heat capacities. For 19 oxide and nitride films the median was 0.8 too, but that range was 0.5 to 1.6, and it predicted the changes between one laboratory's films no better than assuming none. In–Zn and In–Ga–Zn oxides read 0.45 to 0.75, and no oxide of Hf or Zr could be checked. Other temperatures are nearly unchecked, and the cold values can be much lower still, as Si₃N₄'s was at 100 K.", "at_300_k_w_per_m_k": 1.4, "along_x_y_and_z_at_300_k_w_per_m_k": [1.41, 1.34, 1.45], "by_temperature_w_per_m_k": {"100 K": 0.532, "150 K": 0.844, "200 K": 1.09, "250 K": 1.27, "300 K": 1.4, "400 K": 1.57, "500 K": 1.67, "600 K": 1.73}}, "dielectric_response": {"method": "Perturbation theory in r²SCAN+rVV10 by our DFT code, on a shifted 2×2×2 mesh, with the ions' part from the harmonic modes at Γ. One soft mode can dominate that part in a cell.", "known_error": "These weren't themselves checked against measurements. In 356 oxide cells both constants were a median 2% above those of a method in VASP, whose static constant erred by about 25% against measured oxides. That one was 1.6 to 1.8 times too high for five of nine films with much La or Zr, and only 0.4 to 0.6 of the four highest measured constants, those of Nb₂O₅, SrTa₂O₆, LaLuO₃ and a bismuth borate.", "electronic_dielectric_constant": 3.3, "static_dielectric_constant": 12.1, "mean_born_charges_e": {"Al": 2.88, "O": -2.01, "Zr": 4.63}}, "run_times": ["r²SCAN+rVV10 relaxation, perturbation theory with a field and Allen–Feldman sums in our DFT code (96 atoms): 325 s on 16 vCPUs (AMD EPYC)."]}